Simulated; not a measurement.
{"formula": "SrAu2Ga5", "space_group": "Immm", "property": "Mössbauer parameters", "of": {"nucleus": "197Au"}, "method": {"name": "r²SCAN", "program": "dft", "known_error": "Those of linear gold(I) were 11 to 38% too small, and those of square-planar gold(III) up to 1.9 mm/s off, most of all where the measured one is near zero."}, "notes": ["Spin–orbit coupling is left out, which can move the gradients at and beside Au. In our tests it moved some heavy elements' by next to nothing, and Bi's in Bi₂Se₃ by over half.", "The line was fitted to shifts from −1.47 to +2.45 mm/s, so one outside that range may be further off."], "structure": {"cell": {"a": 4.247, "b": 7.363, "c": 10.187}, "sites": [["Sr", "2a", 0, 0, 0], ["Au", "4j", 0.5, 0, 0.2496], ["Ga", "2d", 0.5, 0, 0.5], ["Ga", "8l", 0, 0.1874, 0.3627]], "relaxed_in": "r²SCAN", "starting_structure": "a calculated one from the Open Quantum Materials Database"}, "values": {"sites": {"Au": {"isomer_shift_mm_per_s": null, "quadrupole_splitting_mm_per_s": 0.91, "Vzz_1e21_V_per_m2": 8.48, "asymmetry": 0.3, "Vzz_axis": "along a"}}}, "ground_state": {"method": "r²SCAN", "program": "dft", "energy_above_hull_meV_per_atom": 70, "magnetic_order": "none"}, "notes_on_the_results": {"notes": ["The parameters are for atoms at rest. Velocities are for the γ ray of 77.3 keV. The splitting has the sign of eQVzz, for the ground level's tabulated quadrupole moment Q of +547 mb (Stone, IAEA, INDC(NDS)-0833, 2021).", "At Au the isomer shift comes out as +3.98 mm/s.", "By Löwdin's projections in the DFT code, Au's d orbitals hold 9.54 electrons, and dxy + dx²−y² − (dxz + dyz)/2 − dz² is −0.02, with z along the axis of Vzz. These counts move charge from anions to cations, so they compare only between sites with like neighbours, and to about 0.03 electron. A positive imbalance makes Vzz more positive, but uneven p orbitals, which aren't counted, often outweigh it.", "The isomer shift is against a source in Pt, from the density at the nucleus by a straight line that is fitted to the measured shifts of 12 sites. It misses those by nearly a fifth of their range, so the shift isn't given as a value."]}, "run_times": {"this_property": ["r²SCAN single point with electric field gradients (8 atoms, 2,560 k-points): 3.0 min on 4 vCPUs (Intel Xeon).", "r²SCAN single point with electric field gradients on a coarser k-mesh as a check (8 atoms, 1,215 k-points): 42 s on 4 vCPUs (Intel Xeon).", "r²SCAN single point (8 atoms, 576 k-points): 68 s on 4 vCPUs (Intel Xeon).", "Together these used 19 vCPU-minutes."]}}